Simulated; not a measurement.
{"formula": "CsNpF5", "space_group": "C2/c", "property": "relaxed structure and formation energy", "method": {"name": "r²SCAN", "program": "dft", "known_error": "On compounds of Pa to Cm in our tests, with or without rVV10, it missed over 50 measured formation enthalpies by 0.07 to 0.08 eV per atom and 147 volumes by 2.2% on average."}, "notes": ["A learned potential took the relaxation's first steps, and DFT finished it. No distortion of lower symmetry was looked for, except any that an order of spins or orbitals brings, so the crystal may be unstable against one.", "The values with spin–orbit coupling rest on a further run, with no atom moved and the spins started along c. All the others leave it out. With Pa to Cm we haven't tested the coupling's effect on the formation energy against measurement, and it can differ much between functionals and between programs.", "The hull is built from a list of measured and predicted phases of these elements, in the same method. Most of those were relaxed by a learned potential and then loosely by DFT, which in a few left the potential's cell as it was.", "In our tests the cohesive energies of Th to Cm missed by up to 1 eV per atom.", "A label such as F1 counts that element's sites, in the structure's order.", "The formation energy is relative to bcc Cs, α-Np and F₂ molecules.", "A partly filled 5f shell has several states in r²SCAN, and a calculation can end in one that is up to 0.1 eV per atom above the lowest, with another gap and another ranking of the magnetic orders.", "The moments on neptunium are the spins alone, without the orbital moment, which opposes the spin and is usually as large or larger. The real moments on neptunium, and their order, may be quite different, or they may vanish.", "Neptunium has no stable isotope, so this crystal is radioactive.", "r²SCAN can choose the wrong magnetic order, or give one to a crystal that really has none."], "values": {"formation_energy_eV_per_atom": -3.709, "energy_above_hull_meV_per_atom": 66, "cohesive_energy_eV_per_atom": 5.06, "band_gap_eV": 1.94, "gap_is_direct": true, "least_direct_gap_eV": 1.94, "density_g_per_cm3": 4.04, "volume_Å3_per_atom": 27.29, "magnetic_order": "antiferromagnetic", "kind_of_order_is_decided_in_this_method": true, "net_moment_μB_per_formula_unit": 0.0, "formation_energy_with_spin_orbit_eV_per_atom": -3.708, "band_gap_with_spin_orbit_eV": 1.88, "dimensions_of_bonding": 3, "is_polar": false, "nearest_neighbours_Å": {"Np–F": 2.11, "Cs–F": 2.94}, "neighbours": {"Cs": "6 F (2 at 2.94, 2 at 3.03 and 2 at 3.05 Å) [CsF₆ octahedron, angles 83 to 102°]", "Np": "6 F (2 at 2.11, 2 at 2.14 and 2 at 2.28 Å) [NpF₆ octahedron]", "F1": "2 Np at 2.28 Å (174° apart)", "F2": "1 Np at 2.14 Å and 2 Cs at 3.03 and 3.05 Å", "F3": "1 Np at 2.11 Å and 1 Cs at 2.94 Å"}, "lowest_mixture_of_other_formulas": [{"formula": "Cs2NpF6", "space_group": "P-3m1", "share_of_atoms": 0.514, "formation_energy_eV_per_atom": -3.622, "structure_is_from": "OQMD"}, {"formula": "CsNp3F13", "space_group": "Pmc2_1", "share_of_atoms": 0.486, "formation_energy_eV_per_atom": -3.929, "structure_is_by_analogy": true}], "energy_above_that_mixture_meV_per_atom": 63}, "structure": {"cell": {"a": 11.011, "b": 8.293, "c": 9.119, "beta": 113.41}, "sites": [["Cs", "4e", 0, 0.4898, 0.25], ["Np", "4a", 0, 0, 0], ["F", "4e", 0, 0.0154, 0.25], ["F", "8f", 0.0033, 0.2582, 0.9919], ["F", "8f", 0.2088, 0.0048, 0.6008]], "relaxed_in": "r²SCAN", "before_relaxation": {"source": "a calculated one from the Alexandria database", "space_group": "C2/c", "cell": {"a": 10.831, "b": 8.259, "c": 9.134, "beta": 111.46}, "sites": [["Cs", "4e", 0, 0.4795, 0.25], ["Np", "4a", 0, 0, 0], ["F", "4e", 0, 0.0316, 0.25], ["F", "8f", 0.0078, 0.2582, 0.9835], ["F", "8f", 0.2088, 0.011, 0.5929]]}}, "notes_on_the_results": {"notes": ["Through its 6 F, Np shares corners with 2 Np (Np–F–Np 174°). That count leaves out Cs.", "Without a learned potential's first steps, DFT ends in a similar structure, which isn't clearly lower.", "The crystal lies 66 meV per atom above another structure of this formula, one built by analogy with a form of CsThF₅, in space group C2/c too but with its atoms arranged differently. That structure has a formation energy of −3.774 eV per atom and 18.5 Å³ per atom, and is listed with 14 atoms in its primitive cell. On its own mesh of k-points, that structure's gap is 1.5 eV in r²SCAN (a full calculation may find another magnetic order, and a gap that differs by about 1 eV).", "The band gap is direct, at Γ. The valence bands are as high at the zone-boundary point k = (0, 0, 0.5), to within 0.01 eV. The conduction bands are as low at the zone-boundary point k = (1, 0, 0), to within 0.01 eV. r²SCAN puts the filled 5f levels of neptunium too high and the empty ones too low, so the real gap may be much wider than r²SCAN's, as it was by 1.5 to 2 eV in our tests of three dioxides. Here k is in the reciprocal axes of the conventional cell."]}, "run_times": {"relaxation_and_ground_state": ["The learned potential PET-OMat, first guess at the structure, which DFT may not use (14 atoms): 9 s on 4 vCPUs (Intel Xeon).", "r²SCAN single point, 10 runs (14 atoms): from 39 s (30 k-points, light settings) to 2.4 min (36 k-points, light settings) on 4 vCPUs (Intel Xeon), summing to 16 min.", "r²SCAN single point, 13 runs (spin-polarised): from 29 s (14 atoms, 30 k-points, light settings) to 2.0 min (14 atoms, 120 k-points) on 16 vCPUs (Intel Xeon), summing to 16 min.", "r²SCAN relaxation, 4 runs (14 atoms, spin-polarised): from 44 s (18 k-points, 3 steps) to 3.2 min (128 k-points, 3 steps) on 16 vCPUs (Intel Xeon), summing to 7.4 min.", "r²SCAN single point with band energies, 3 runs (14 atoms, spin-polarised): from 37 s (18 k-points, bands at 14 k-points) to 1.7 min (128 k-points, bands at 121 k-points) on 16 vCPUs (Intel Xeon), summing to 3.9 min.", "r²SCAN+SOC single point with band energies (14 atoms, 18 k-points, bands at 14 k-points): 92 s on 16 vCPUs (Intel Xeon).", "Together these used 8.7 vCPU-hours."]}}